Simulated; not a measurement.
{"material": "amorphous La₀.₉Sc₀.₁O₁.₅ on Si", "family": "amorphous insulators on silicon, germanium and other cubic channels", "design": {"channel": "Si", "host": "La", "guest": "Sc", "share": 0.1, "nitrogen": 0}, "what": "one periodic stack of amorphous La₀.₉Sc₀.₁O₁.₅ and Si(001), with two interfaces", "formula": "La36Sc4O76Si88", "method": "A stack is periodic, with two abrupt interfaces on Si(001), and has no native oxide, interlayer, hydrogen or fixed charge. The insulator has just enough extra anions to take the electrons of the faces' cut bonds. The insulator was melted and quenched between the faces by the learned potential PET-MAD, with every mass set to 25 u, under restraints that keep the channel whole, its back bonds free of anions, the anions apart and the film unpolarised. Then r²SCAN relaxed it for up to about eight steps at one k-point, with the channel's inner planes held, and lined up the two sides by the potentials at their atoms. The insulator's edges are medians over 6 cells of the glass alone, which PET-MAD quenched and r²SCAN relaxed. They are from PBE0 with 1/ε∞ of exact exchange, in one snapshot of PET-MAD's zero-point and 300 K vibrations. The channel's edges are HSE06's at r²SCAN's lattice, with the valence edge raised as spin–orbit coupling raises r²SCAN's. The code is our DFT code, but for the channel's lattice and spin–orbit shift and the glass's ε∞, which are VASP's.", "check_against_measurements": {"summary": "This method failed its check, against internal photoemission from one group on 12 channels and photoemission from seven groups on silicon. Between channels, a change in the insulator's conduction edge over the channel's valence edge was 0.68 eV off (root mean square), where 0.5 was allowed and predicting no change gives 0.70. A change of insulator was 0.69 eV off for electrons, against 0.64, and 0.87 for holes, against 0.92. Without silica, both were about twice as far off as predicting no change. Against internal photoemission, the conduction edges of insulators other than silica lay 0.5 eV too low on silicon, on average, and 0.5 eV too high on germanium. Barriers for holes were 0.7 eV too high on average, and Al₂O₃'s and HfO₂'s on silicon 0.9 to 2.3 eV too high. Nine of the alloy channels weren't compared, SiGe among them. The channel's gap, which the barrier for electrons subtracts, is unchecked, as are the density, the permittivity and the bonds.", "properties": {}}, "caveats": ["The potential feels no long-range field, and it sets where the ions near the interface end up, and so the interface's dipole. Melting eight pairs again in r²SCAN moved their mean barriers by up to 0.7 eV, and the standard errors leave that out.", "A stack has a gap if r²SCAN gives it over 0.3 eV at its one k-point. The others are averaged in, and the mean is unsound if they are the majority.", "By our own rule, a cell is partly crystallised if its cations' strongest Bragg peak is over half a perfect crystal's. Glassy ones have 0.15 to 0.4 of it, and some lie between.", "The hybrid's gaps of these glasses can miss those of real films by about 2 eV either way. Silica's is 9.9 eV against a measured 8.9 (Afanas'ev and Stesmans, 2000)."], "against_photoemission": "This very pair wasn't compared. In the check's LaScO₃ on Si, the insulator's conduction edge over the channel's valence edge is 0.18 eV below one group's measured value, and the barrier for holes is within 0.1 eV of what follows from that group's gap of the insulator. This design may miss by another amount.", "this_stack": {"electron_barrier_ev": 1.623, "hole_barrier_ev": 2.251, "r2scan_gap_at_one_k_point_ev": 1.209}, "mean_of_all_stacks": {"electron_barrier_ev": 1.607, "hole_barrier_ev": 2.267, "percent_with_a_gap": 100.0}, "partly_crystallised": false, "strongest_bragg_peak_of_the_cations": 0.304, "mean_atom_of_the_channel_faces": {"bonds_to_insulator_anions": 2.0, "bonds_to_insulator_cations": 0.0, "bonds_along_the_face": 0.0, "share_with_under_four_bonds": 0.0}, "largest_force_left_ev_angstrom": 0.04, "quench_ps": 13.8, "structure_from_learned_potential": {"lattice_angstrom": [[10.88, 0.0, 0.0], [0.0, 10.88, 0.0], [0.0, 0.0, 31.695]], "sites_fractional": [["Si", 0.0318, 0.0187, 0.4271], ["Si", 0.2354, 0.2392, 0.4238], ["Si", 0.0237, 0.5268, 0.4293], ["Si", 0.2343, 0.7365, 0.4339], ["Si", 0.5119, 0.0259, 0.4331], ["Si", 0.7387, 0.2253, 0.4261], ["Si", 0.5259, 0.5197, 0.4352], ["Si", 0.7287, 0.7357, 0.4322], ["Si", 0.1236, 0.3826, 0.3849], ["Si", 0.3797, 0.1275, 0.3853], ["Si", 0.1315, 0.8703, 0.3867], ["Si", 0.3784, 0.625, 0.3914], ["Si", 0.6297, 0.3794, 0.3892], ["Si", 0.8785, 0.1168, 0.3847], ["Si", 0.6169, 0.8751, 0.39], ["Si", 0.8749, 0.6316, 0.3885], ["Si", 0.9992, 0.2518, 0.3432], ["Si", 0.2533, 0.9993, 0.3435], ["Si", 0.9992, 0.7526, 0.3438], ["Si", 0.2556, 0.5037, 0.3442], ["Si", 0.5042, 0.2557, 0.3439], ["Si", 0.7466, 0.994, 0.3441], ["Si", 0.4969, 0.7499, 0.3452], ["Si", 0.7541, 0.5018, 0.3447], ["Si", 0.125, 0.125, 0.3003], ["Si", 0.375, 0.375, 0.3003], ["Si", 0.125, 0.625, 0.3003], ["Si", 0.375, 0.875, 0.3003], ["Si", 0.625, 0.125, 0.3003], ["Si", 0.875, 0.375, 0.3003], ["Si", 0.625, 0.625, 0.3003], ["Si", 0.875, 0.875, 0.3003], ["Si", 0.0, 0.0, 0.2574], ["Si", 0.25, 0.25, 0.2574], ["Si", 0.0, 0.5, 0.2574], ["Si", 0.25, 0.75, 0.2574], ["Si", 0.5, 0.0, 0.2574], ["Si", 0.75, 0.25, 0.2574], ["Si", 0.5, 0.5, 0.2574], ["Si", 0.75, 0.75, 0.2574], ["Si", 0.125, 0.375, 0.2145], ["Si", 0.375, 0.125, 0.2145], ["Si", 0.125, 0.875, 0.2145], ["Si", 0.375, 0.625, 0.2145], ["Si", 0.625, 0.375, 0.2145], ["Si", 0.875, 0.125, 0.2145], ["Si", 0.625, 0.875, 0.2145], ["Si", 0.875, 0.625, 0.2145], ["Si", 0.0, 0.25, 0.1716], ["Si", 0.25, 0.0, 0.1716], ["Si", 0.0, 0.75, 0.1716], ["Si", 0.25, 0.5, 0.1716], ["Si", 0.5, 0.25, 0.1716], ["Si", 0.75, 0.0, 0.1716], ["Si", 0.5, 0.75, 0.1716], ["Si", 0.75, 0.5, 0.1716], ["Si", 0.125, 0.125, 0.1287], ["Si", 0.375, 0.375, 0.1287], ["Si", 0.125, 0.625, 0.1287], ["Si", 0.375, 0.875, 0.1287], ["Si", 0.625, 0.125, 0.1287], ["Si", 0.875, 0.375, 0.1287], ["Si", 0.625, 0.625, 0.1287], ["Si", 0.875, 0.875, 0.1287], ["Si", 0.0026, 0.9975, 0.0843], ["Si", 0.2513, 0.2487, 0.0852], ["Si", 0.0003, 0.502, 0.0859], ["Si", 0.2454, 0.754, 0.0865], ["Si", 0.5011, 0.9962, 0.0858], ["Si", 0.7496, 0.2513, 0.0853], ["Si", 0.4988, 0.5013, 0.0843], ["Si", 0.7495, 0.7499, 0.0847], ["Si", 0.1255, 0.3752, 0.0434], ["Si", 0.374, 0.118, 0.0431], ["Si", 0.128, 0.8747, 0.0393], ["Si", 0.3651, 0.6278, 0.0441], ["Si", 0.6279, 0.3793, 0.0405], ["Si", 0.8748, 0.1224, 0.0429], ["Si", 0.6189, 0.8669, 0.0408], ["Si", 0.8843, 0.635, 0.0418], ["Si", 0.9822, 0.2682, 0.0021], ["Si", 0.2698, 0.9815, 0.9959], ["Si", 0.0252, 0.7355, 0.9934], ["Si", 0.2275, 0.5201, 0.0004], ["Si", 0.5221, 0.2204, 0.0035], ["Si", 0.7322, 0.0115, 0.0019], ["Si", 0.4651, 0.7629, 0.9985], ["Si", 0.7838, 0.4896, 0.0011], ["O", 0.7898, 0.5713, 0.5425], ["O", 0.6298, 0.1245, 0.4424], ["O", 0.3363, 0.298, 0.5539], ["La", 0.0464, 0.7499, 0.8539], ["O", 0.3016, 0.8249, 0.6123], ["O", 0.1184, 0.6168, 0.9826], ["O", 0.4495, 0.6249, 0.713], ["O", 0.3726, 0.8751, 0.9825], ["La", 0.5665, 0.4409, 0.9283], ["O", 0.0853, 0.0135, 0.7323], ["La", 0.7273, 0.5718, 0.8234], ["O", 0.249, 0.5754, 0.6344], ["La", 0.8001, 0.2439, 0.8311], ["O", 0.8839, 0.3797, 0.9889], ["La", 0.2381, 0.4744, 0.5172], ["O", 0.6296, 0.6277, 0.4499], ["La", 0.4757, 0.286, 0.8246], ["O", 0.9035, 0.4424, 0.8457], ["O", 0.8981, 0.8182, 0.701], ["La", 0.2157, 0.1871, 0.7318], ["O", 0.7869, 0.8041, 0.4731], ["O", 0.6549, 0.7299, 0.7841], ["O", 0.1125, 0.3101, 0.8777], ["O", 0.3161, 0.0474, 0.6796], ["O", 0.279, 0.8014, 0.4763], ["O", 0.7759, 0.965, 0.9556], ["La", 0.129, 0.1677, 0.5181], ["O", 0.1312, 0.1317, 0.4367], ["O", 0.1768, 0.0412, 0.5701], ["O", 0.9704, 0.4712, 0.4724], ["O", 0.8258, 0.7364, 0.8632], ["O", 0.0793, 0.3671, 0.7459], ["La", 0.8, 0.0208, 0.4994], ["La", 0.5007, 0.416, 0.7279], ["La", 0.5743, 0.5991, 0.539], ["O", 0.9541, 0.8621, 0.7935], ["O", 0.4032, 0.1404, 0.8774], ["O", 0.4805, 0.4641, 0.4806], ["La", 0.1385, 0.4318, 0.8144], ["O", 0.3887, 0.4106, 0.8809], ["La", 0.9884, 0.4407, 0.9118], ["O", 0.9814, 0.7939, 0.9488], ["O", 0.5874, 0.597, 0.8801], ["O", 0.9002, 0.1346, 0.7785], ["La", 0.9982, 0.2604, 0.6258], ["La", 0.9877, 0.0211, 0.923], ["O", 0.1322, 0.5696, 0.883], ["La", 0.6649, 0.3723, 0.6296], ["Sc", 0.9937, 0.9757, 0.5837], ["La", 0.1598, 0.8992, 0.6682], ["O", 0.6572, 0.3234, 0.5536], ["O", 0.1107, 0.6421, 0.7932], ["La", 0.872, 0.0319, 0.7098], ["La", 0.4433, 0.6824, 0.6411], ["O", 0.0655, 0.3349, 0.5541], ["O", 0.5705, 0.5486, 0.6073], ["La", 0.4976, 0.2363, 0.5165], ["La", 0.2702, 0.2545, 0.922], ["La", 0.3442, 0.6178, 0.8958], ["La", 0.6114, 0.0923, 0.9039], ["O", 0.4727, 0.2558, 0.9569], ["La", 0.6424, 0.9442, 0.6024], ["Sc", 0.1925, 0.6811, 0.5881], ["La", 0.7049, 0.7554, 0.9219], ["La", 0.362, 0.8873, 0.54], ["O", 0.4285, 0.2111, 0.7526], ["O", 0.3442, 0.4692, 0.785], ["O", 0.8026, 0.2436, 0.4721], ["O", 0.2134, 0.0427, 0.9539], ["O", 0.3444, 0.6379, 0.5501], ["O", 0.6209, 0.1135, 0.8252], ["O", 0.9579, 0.4423, 0.6609], ["O", 0.4906, 0.0725, 0.5737], ["O", 0.6043, 0.8961, 0.8806], ["La", 0.7055, 0.7204, 0.7143], ["O", 0.9951, 0.9842, 0.4759], ["O", 0.0904, 0.5915, 0.5454], ["O", 0.1806, 0.287, 0.6604], ["O", 0.6819, 0.4845, 0.6943], ["O", 0.4644, 0.0124, 0.4814], ["O", 0.0296, 0.2288, 0.9554], ["O", 0.5046, 0.6875, 0.9565], ["O", 0.6931, 0.9556, 0.7413], ["O", 0.5476, 0.8047, 0.5634], ["O", 0.4937, 0.2961, 0.6599], ["O", 0.6299, 0.1196, 0.9895], ["Sc", 0.9964, 0.7343, 0.7481], ["O", 0.7538, 0.5424, 0.9541], ["La", 0.3198, 0.9769, 0.839], ["La", 0.1387, 0.5024, 0.6876], ["O", 0.9248, 0.1284, 0.5486], ["O", 0.6579, 0.3836, 0.7845], ["O", 0.0488, 0.803, 0.5899], ["O", 0.2002, 0.1277, 0.8021], ["O", 0.6495, 0.3069, 0.883], ["La", 0.3453, 0.1908, 0.6206], ["La", 0.8525, 0.3921, 0.7257], ["La", 0.3227, 0.6953, 0.77], ["O", 0.2915, 0.4653, 0.9584], ["O", 0.8163, 0.229, 0.6716], ["O", 0.2792, 0.2847, 0.4702], ["O", 0.1333, 0.6244, 0.4467], ["O", 0.839, 0.0796, 0.8769], ["O", 0.9953, 0.037, 0.6418], ["La", 0.9302, 0.7135, 0.5292], ["O", 0.1606, 0.7238, 0.7133], ["O", 0.8243, 0.9044, 0.5601], ["Sc", 0.0414, 0.0304, 0.7977], ["O", 0.2908, 0.7621, 0.8471], ["La", 0.8639, 0.3763, 0.5264], ["La", 0.4963, 0.019, 0.7256], ["La", 0.7268, 0.9139, 0.8157], ["O", 0.0968, 0.9629, 0.8604], ["O", 0.5854, 0.851, 0.6624], ["O", 0.3856, 0.9075, 0.7717], ["O", 0.8708, 0.5972, 0.7497]]}, "structure_after_r2scan": {"lattice_angstrom": [[10.88, 0.0, 0.0], [0.0, 10.88, 0.0], [0.0, 0.0, 31.695]], "sites_fractional": [["Si", 0.0263, 0.0214, 0.4264], ["Si", 0.2333, 0.2388, 0.4228], ["Si", 0.0302, 0.5188, 0.4294], ["Si", 0.2347, 0.7355, 0.4318], ["Si", 0.5108, 0.0266, 0.432], ["Si", 0.7353, 0.2274, 0.4238], ["Si", 0.5223, 0.5187, 0.4336], ["Si", 0.7262, 0.7359, 0.4337], ["Si", 0.125, 0.3811, 0.3827], ["Si", 0.3773, 0.1263, 0.3848], ["Si", 0.1274, 0.8711, 0.3867], ["Si", 0.3778, 0.625, 0.3898], ["Si", 0.6265, 0.3802, 0.3877], ["Si", 0.8763, 0.1191, 0.3833], ["Si", 0.6175, 0.8746, 0.3901], ["Si", 0.8751, 0.6288, 0.3913], ["Si", 0.9992, 0.2514, 0.3421], ["Si", 0.2511, 0.9979, 0.3432], ["Si", 0.9971, 0.7502, 0.3444], ["Si", 0.2562, 0.5037, 0.343], ["Si", 0.5022, 0.254, 0.3433], ["Si", 0.7458, 0.9935, 0.3436], ["Si", 0.4981, 0.7499, 0.3446], ["Si", 0.7548, 0.5031, 0.3448], ["Si", 0.125, 0.125, 0.3003], ["Si", 0.375, 0.375, 0.3003], ["Si", 0.125, 0.625, 0.3003], ["Si", 0.375, 0.875, 0.3003], ["Si", 0.625, 0.125, 0.3003], ["Si", 0.875, 0.375, 0.3003], ["Si", 0.625, 0.625, 0.3003], ["Si", 0.875, 0.875, 0.3003], ["Si", 0.0, 0.0, 0.2574], ["Si", 0.25, 0.25, 0.2574], ["Si", 0.0, 0.5, 0.2574], ["Si", 0.25, 0.75, 0.2574], ["Si", 0.5, 0.0, 0.2574], ["Si", 0.75, 0.25, 0.2574], ["Si", 0.5, 0.5, 0.2574], ["Si", 0.75, 0.75, 0.2574], ["Si", 0.125, 0.375, 0.2145], ["Si", 0.375, 0.125, 0.2145], ["Si", 0.125, 0.875, 0.2145], ["Si", 0.375, 0.625, 0.2145], ["Si", 0.625, 0.375, 0.2145], ["Si", 0.875, 0.125, 0.2145], ["Si", 0.625, 0.875, 0.2145], ["Si", 0.875, 0.625, 0.2145], ["Si", 0.0, 0.25, 0.1716], ["Si", 0.25, 0.0, 0.1716], ["Si", 0.0, 0.75, 0.1716], ["Si", 0.25, 0.5, 0.1716], ["Si", 0.5, 0.25, 0.1716], ["Si", 0.75, 0.0, 0.1716], ["Si", 0.5, 0.75, 0.1716], ["Si", 0.75, 0.5, 0.1716], ["Si", 0.125, 0.125, 0.1287], ["Si", 0.375, 0.375, 0.1287], ["Si", 0.125, 0.625, 0.1287], ["Si", 0.375, 0.875, 0.1287], ["Si", 0.625, 0.125, 0.1287], ["Si", 0.875, 0.375, 0.1287], ["Si", 0.625, 0.625, 0.1287], ["Si", 0.875, 0.875, 0.1287], ["Si", 0.0019, 0.9978, 0.0847], ["Si", 0.2508, 0.2491, 0.0854], ["Si", 0.9996, 0.5026, 0.0861], ["Si", 0.2454, 0.7536, 0.0866], ["Si", 0.5001, 0.9967, 0.0859], ["Si", 0.7495, 0.2511, 0.0854], ["Si", 0.499, 0.5008, 0.0847], ["Si", 0.7497, 0.7496, 0.0846], ["Si", 0.1239, 0.3754, 0.0438], ["Si", 0.3723, 0.1185, 0.043], ["Si", 0.1261, 0.8748, 0.0399], ["Si", 0.3651, 0.626, 0.0446], ["Si", 0.6267, 0.3785, 0.0407], ["Si", 0.8734, 0.121, 0.0429], ["Si", 0.6172, 0.8662, 0.0413], ["Si", 0.8833, 0.634, 0.0414], ["Si", 0.9805, 0.2681, 0.0027], ["Si", 0.2677, 0.9809, 0.9963], ["Si", 0.0246, 0.7357, 0.9933], ["Si", 0.2261, 0.5201, 0.0009], ["Si", 0.5209, 0.2206, 0.0036], ["Si", 0.7291, 0.0103, 0.002], ["Si", 0.463, 0.7625, 0.9991], ["Si", 0.7811, 0.488, 0.0011], ["O", 0.767, 0.5619, 0.5459], ["O", 0.6273, 0.127, 0.4405], ["O", 0.3178, 0.2929, 0.553], ["La", 0.0387, 0.7457, 0.8531], ["O", 0.286, 0.827, 0.6113], ["O", 0.1216, 0.6202, 0.9829], ["O", 0.3949, 0.5928, 0.7065], ["O", 0.3704, 0.8743, 0.9831], ["La", 0.5612, 0.4438, 0.9271], ["O", 0.0773, 0.0215, 0.7333], ["La", 0.7163, 0.5787, 0.8204], ["O", 0.2255, 0.5799, 0.6316], ["La", 0.7906, 0.2495, 0.8289], ["O", 0.8806, 0.3775, 0.9889], ["La", 0.2121, 0.4821, 0.5182], ["O", 0.6247, 0.627, 0.4488], ["La", 0.4652, 0.2855, 0.8238], ["O", 0.8929, 0.4454, 0.8449], ["O", 0.9012, 0.831, 0.6998], ["La", 0.2123, 0.1898, 0.7331], ["O", 0.7752, 0.8023, 0.4765], ["O", 0.6306, 0.7331, 0.7802], ["O", 0.103, 0.3042, 0.8779], ["O", 0.3094, 0.0498, 0.6788], ["O", 0.284, 0.8022, 0.4731], ["O", 0.7714, 0.9617, 0.9559], ["La", 0.123, 0.1779, 0.5174], ["O", 0.1276, 0.133, 0.4362], ["O", 0.1648, 0.029, 0.5619], ["O", 0.9989, 0.4471, 0.4726], ["O", 0.8164, 0.7409, 0.861], ["O", 0.0657, 0.3625, 0.7482], ["La", 0.7919, 0.0325, 0.5001], ["La", 0.5, 0.4103, 0.7249], ["La", 0.552, 0.6044, 0.5359], ["O", 0.9525, 0.8608, 0.7935], ["O", 0.3974, 0.1397, 0.878], ["O", 0.4764, 0.463, 0.4788], ["La", 0.1347, 0.4266, 0.8152], ["O", 0.3751, 0.4117, 0.8792], ["La", 0.9774, 0.4352, 0.9109], ["O", 0.9812, 0.7946, 0.9488], ["O", 0.5805, 0.5995, 0.879], ["O", 0.8857, 0.119, 0.7816], ["La", 0.0056, 0.2878, 0.6292], ["La", 0.9818, 0.0235, 0.9225], ["O", 0.1228, 0.5664, 0.8838], ["La", 0.6616, 0.3787, 0.6257], ["Sc", 0.9855, 0.9905, 0.5841], ["La", 0.147, 0.9026, 0.668], ["O", 0.657, 0.2955, 0.5526], ["O", 0.1088, 0.6382, 0.7912], ["La", 0.8695, 0.0467, 0.7093], ["La", 0.4263, 0.6777, 0.6381], ["O", 0.0543, 0.3482, 0.5568], ["O", 0.5376, 0.5328, 0.6013], ["La", 0.4828, 0.2357, 0.5155], ["La", 0.2651, 0.2539, 0.9224], ["La", 0.3332, 0.6156, 0.8965], ["La", 0.6087, 0.0958, 0.9036], ["O", 0.4715, 0.2573, 0.957], ["La", 0.6198, 0.9502, 0.6033], ["Sc", 0.1702, 0.6917, 0.5883], ["La", 0.6963, 0.7572, 0.9199], ["La", 0.3472, 0.8913, 0.5391], ["O", 0.4285, 0.2088, 0.7505], ["O", 0.3338, 0.4549, 0.7825], ["O", 0.7991, 0.2503, 0.4693], ["O", 0.2112, 0.041, 0.9541], ["O", 0.3227, 0.6449, 0.5486], ["O", 0.614, 0.112, 0.8236], ["O", 0.9734, 0.4647, 0.6664], ["O", 0.4694, 0.0692, 0.5724], ["O", 0.5978, 0.9005, 0.8791], ["La", 0.707, 0.7347, 0.7122], ["O", 0.9832, 0.9881, 0.4742], ["O", 0.0653, 0.6121, 0.5433], ["O", 0.1924, 0.2996, 0.6636], ["O", 0.6724, 0.5012, 0.69], ["O", 0.464, 0.0156, 0.4806], ["O", 0.0296, 0.2279, 0.9564], ["O", 0.5018, 0.6882, 0.9568], ["O", 0.6906, 0.9591, 0.7372], ["O", 0.5359, 0.8031, 0.565], ["O", 0.5049, 0.2829, 0.6578], ["O", 0.6277, 0.119, 0.9895], ["Sc", 0.9943, 0.7403, 0.7477], ["O", 0.7497, 0.5406, 0.9541], ["La", 0.3149, 0.9744, 0.8407], ["La", 0.166, 0.5103, 0.6941], ["O", 0.922, 0.1384, 0.5456], ["O", 0.6506, 0.3875, 0.7831], ["O", 0.0267, 0.8139, 0.596], ["O", 0.1975, 0.1286, 0.8036], ["O", 0.639, 0.3093, 0.8811], ["La", 0.3433, 0.1943, 0.6215], ["La", 0.8538, 0.4117, 0.7236], ["La", 0.3185, 0.6935, 0.7707], ["O", 0.2899, 0.4634, 0.9592], ["O", 0.8206, 0.2501, 0.6712], ["O", 0.277, 0.2871, 0.4687], ["O", 0.1386, 0.6196, 0.4448], ["O", 0.8308, 0.0937, 0.8795], ["O", 0.9998, 0.0597, 0.641], ["La", 0.8945, 0.7236, 0.5394], ["O", 0.1591, 0.735, 0.7143], ["O", 0.8081, 0.9232, 0.5637], ["Sc", 0.0373, 0.0293, 0.7983], ["O", 0.2832, 0.7577, 0.8473], ["La", 0.8563, 0.3754, 0.5254], ["La", 0.4862, 0.0133, 0.7252], ["La", 0.719, 0.9195, 0.8136], ["O", 0.0899, 0.9596, 0.861], ["O", 0.5643, 0.8472, 0.6633], ["O", 0.3744, 0.9046, 0.7727], ["O", 0.8583, 0.6138, 0.7513]]}, "definitions": "The barrier for holes is the channel's valence edge less the insulator's, and that for electrons is the insulator's conduction edge less the channel's. By our own rule, the glass's valence edge passes over one filled level for every 20 anions, which in oxides usually puts it 0.2 to 0.7 eV under the highest, and with nitrogen can put it further. Its conduction edge passes over up to as many empty levels that are spread over fewer than ten atoms.", "run_times": ["r²SCAN and HSE06 on the channel's crystal in our DFT code (8 atoms): 26 s on 16 vCPUs (Intel Xeon).", "melt, quench and vibrations of the glass with PET-MAD, 6 runs (95 atoms): 1,626 to 1,825 s each on 4 vCPUs (AMD EPYC).", "r²SCAN relaxation of the glass in our DFT code, 6 runs (95 atoms): 167 to 710 s each on 16 vCPUs (AMD EPYC, Intel Xeon).", "levels of the glass in our DFT code, once with HSE06 and twice with dielectric-dependent PBE0, 6 runs (95 atoms): 281 to 521 s each on 16 vCPUs (AMD EPYC).", "melt and quench of the insulator on the channel with PET-MAD, 10 runs (204 atoms): 516 to 939 s each on 16 vCPUs (AMD EPYC, Intel Xeon).", "r²SCAN relaxation of the stack in our DFT code, 10 runs (204 atoms): 164 to 266 s each on 16 vCPUs (AMD EPYC, Intel Xeon)."]}